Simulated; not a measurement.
{"formula": "Mn3In2O8", "space_group": "P-1", "property": "Bader charges", "method": {"name": "r²SCAN+U (U = 1.7 eV on Mn), with Bader's analysis of the density", "program": "our DFT code", "known_error": "In our tests on over 100 crystals, our DFT code's and VASP's mean charges of an element differed by 0.01 e in the median, and by about 0.3 e at most, in perchlorates, where our DFT code's match a calculation with all the electrons."}, "notes": ["Sites are numbered by element in the order of the structure's list, and are given only where an element's atoms differ by 0.05 e or more.", "A Bader charge is not an oxidation state: in a salt it's usually smaller, and in an alloy it also counts how the atoms share the space.", "Our own script averages the atoms' charges, and gives any maximum of the density on a bond between two like atoms of a non-metal or metalloid to those atoms.", "Electrons between the atoms, as in an electride, count as an atom's unless the density has a maximum there.", "The remaining notes are on the crystal's structure and ground state.", "r²SCAN+U can choose the wrong magnetic order, or give one to a crystal that really has none.", "With a U, an order of the d orbitals can distort a crystal far more than it really does."], "caution": "The crystal's structure or ground state is in some doubt; see the notes after the results.", "values": {"mean_charges_e": {"Mn": 1.89, "In": 1.99, "O": -1.21}, "charges_of_unlike_sites_e": {"Mn1": 1.83, "Mn2": 1.92, "O1": -1.22, "O2": -1.23, "O3": -1.2, "O4": -1.18}, "mean_basin_volumes_Å3": {"Mn": 7.3, "In": 12.9, "O": 12.6}}, "structure": {"cell": {"a": 4.944, "b": 5.998, "c": 6.004, "alpha": 117.53, "beta": 91.83, "gamma": 106.84}, "sites": [["Mn", "1a", 0, 0, 0], ["Mn", "2i", 0.4992, 0.996, 0.7397], ["In", "2i", 0.1569, 0.4433, 0.7237], ["O", "2i", 0.1081, 0.7658, 0.1042], ["O", "2i", 0.1199, 0.7589, 0.6443], ["O", "2i", 0.4059, 0.203, 0.0974], ["O", "2i", 0.413, 0.2024, 0.6011]], "relaxed_in": "r²SCAN+U (U = 1.7 eV on Mn)", "starting_structure": "a calculated one from the Alexandria database"}, "ground_state": {"method": "r²SCAN+U", "program": "our DFT code", "energy_above_hull_meV_per_atom": 59, "magnetic_order": "ferrimagnetic", "kind_of_order_is_decided_in_this_method": false}, "notes_on_the_results": {"notes": ["The remaining notes are on the crystal's structure and ground state.", "Started from a learned potential's guess instead, DFT relaxes the crystal into another form, with space group C2/m and 12.04 Å³ per atom, which is 18 meV per atom lower, and which the energy above the hull doesn't count.", "The magnetic order is undecided, since the lowest states are too close to rank with confidence.", "The crystal comes out as a metal with its U, which suits insulators: a U favours moments, and an order of charges or orbitals that would open a gap can be missed.", "Another order lies too close to the ground state for the kind of order to be decided.", "r²SCAN+U can leave a compound of trivalent Mn without a gap, and in another magnetic order, where the real one is an insulating antiferromagnet.", "The search for its ground state included starts in which octahedra of Mn had been given a Jahn–Teller distortion. Other distortions weren't searched for, so the crystal may be unstable against one.", "Its competing phases had fewer starts in their searches, so one with Mn may have a lower state too, which would raise the energy above the hull."]}, "run_times": {"this_property": ["Our DFT code, r²SCAN+U single point with Bader charges (13 atoms, 630 k-points, spin-polarised): 2.0 min on 16 vCPUs (Intel Xeon)."]}}